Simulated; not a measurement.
{"formula": "Zr3NiIrCuAl3", "space_group": "P-6", "property": "optical response and colour of a metal", "method": {"name": "r²SCAN", "program": "dft", "known_error": "In our tests on 21 metals, its reflectance near 633 nm missed the measured one by 4 percentage points in the median, but by 19 to 28 in copper, TiN and AuAl₂, and in an earlier test by 38 in VN."}, "notes": ["The spectrum is that of independent particles, without local fields or spin–orbit coupling. The free electrons' damping isn't calculated, but taken as 0.1 eV. The transitions between bands are smeared by 0.1 eV, and their lifetimes, which would smooth peaks and dips, are left out.", "A reflectance is a flat surface's at normal incidence, and the colour is that of its mirror reflection in daylight. They and ε are means over polarisations. The film is free-standing and has that mean ε, and the sunlight is AM1.5G. The sphere is far smaller than the wavelength, and a value for a range is a mean over photon energy.", "The lowest plasmon is taken as the first energy at which ε₁ rises through zero with an ε₂ under 2, or under 5 if that zero is sharp. The strongest peak of energy loss can lie far higher. Over 8 eV ε₁ often grazes zero, so the plasmon can be many eV wide, and another zero could have counted. Its energy hasn't been tested against measurement."], "caution": "Some of these results are doubtful; see the notes after them.", "structure": {"cell": {"a": 6.979, "c": 3.541}, "sites": [["Zr", "3j", 0.0032, 0.4053, 0], ["Ni", "1a", 0, 0, 0], ["Ir", "1d", "1/3", "2/3", 0.5], ["Cu", "1f", "2/3", "1/3", 0.5], ["Al", "3k", 0.246, 0.2427, 0.5]], "relaxed_in": "r²SCAN", "starting_structure": "a calculated one from the Open Quantum Materials Database"}, "values": {"unscreened_plasma_energy_of_free_electrons_eV": 3.02, "least_unscreened_plasma_energy_over_polarisations_eV": 0.95, "polarisation_of_plasmon_and_onset": "along c", "lowest_plasmon_eV": 16.86, "interband_onset_eV": null, "reflectance_percent": {"450 nm": 49, "550 nm": 59, "633 nm": 59, "650 nm": 61}, "permittivity_at_633_nm": {"ε1": -1.6, "ε2": 27}, "interband_ε2": {"0.5 eV": 21, "0.75 eV": 34, "1 eV": 40, "1.25 eV": 36, "1.5 eV": 35, "2 eV": 26, "3 eV": 15, "5 eV": 10}, "plasmonic_quality_−ε1/ε2_at_633_nm": 0.06, "colour_CIELAB": {"L*": 81, "a*": -3, "b*": 8, "C*": 9}, "sunlight_absorbed_by_an_opaque_piece_percent": 41, "daylight_through_a_10_nm_film_percent": 19, "width_of_hyperbolic_range_eV": 0.31, "absorption_of_a_small_sphere_in_water_um2_per_um3": {"400 to 700 nm": 14, "700 to 1350 nm": 3.4}, "mean_interband_ε2_from_800_to_2500_nm": 34}, "ground_state": {"method": "r²SCAN", "program": "dft", "energy_above_hull_meV_per_atom": 3, "magnetic_order": "none"}, "notes_on_the_results": {"notes": ["The free electrons' plasma energy is 3.02 eV (0.9 across c and 5.1 along c). The plasmon is given for light polarised along c, where the crystal conducts best. That polarisation's ε₁ first rises through zero at 0.88 eV, but with an ε₂ of 33 that is too damped to count as a plasmon. The lowest zero that is sharp, or has little loss, is the plasmon at 16.86 eV.", "Up to 8 eV, the mean ε₂ of the transitions between bands has a local peak of 40 at 1.0 eV. For light polarised along c, the ε₂ of the transitions between bands is already over 1 at 0.3 eV, the lowest energy that is looked at, so no onset is given. A clear window, in which it stays under 1 just above the plasmon, is looked for only where the plasmon lies under 5 eV.", "At 633 nm, depending on the polarisation, it reflects 61% across c and 57% along c, a contrast of 4 points.", "The absorption of a small sphere of it in water has no strong, clear peak between 0.5 and 5 eV, but rises to 52 μm² per μm³ by 5 eV. The sphere's plasmon needs ε₁ near −3.5 and a small ε₂.", "From 0.3 eV, the lowest energy that is looked at, to 0.61 eV the crystal is hyperbolic: ε₁ is negative for one polarisation and positive for another, and in both larger in size than ε₂. The loss matters least at 0.30 eV, where ε is 48 + 21i across c and −201 + 129i along c. Its upper end is set by the negative ε₁, and just beyond it ε is −33 + 34i along c.", "Its free electrons move almost only along one direction. Such a metal often opens a gap by a Peierls distortion, which needs a larger cell or less symmetry than the relaxation allows."]}, "run_times": {"this_property": ["r²SCAN single point with independent-particle optics (9 atoms, 588 k-points, 70 empty bands): 85 min on 4 vCPUs (AMD EPYC)."]}}